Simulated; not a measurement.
{"conductor": "RhSi (B20)", "space_group": "P2_13 (198)", "shape": "a free-standing wire along [110]", "atoms_in_the_bare_cut's_repeat": "Rh23Si23", "nominal_diameter_nm_at_r²SCAN's_lattice": 1.07, "series": ["The wires of RhSi (B20) along [110]", "Conductors' bare wires of about 1.25 nm in diameter"], "about": "The ballistic conductance counts the channels that are open along the current, with the atoms at rest. It's the most that this perfect periodic structure could pass, with ideal contacts, and isn't a resistivity: a real line conducts far less once it's longer than a mean free path, and roughness can scatter its surface's states most.", "method": "Plane-wave PAW DFT in VASP, in r²SCAN, PBEsol, RPBE and PBEsol+SOC, at 450 eV, with the datasets Si and Rh_pv, about 11 Å of vacuum and no dipole correction. The structure is r²SCAN's, and in PBEsol and RPBE it's scaled evenly to that method's own bulk volume, without being relaxed again. PBEsol+SOC adds spin–orbit coupling to PBEsol's converged potential, without further self-consistency. The self-consistent run, which gives the work function, has a Gaussian smearing of 0.06 eV, and k-points that span 60 Å or more. In its fixed potential we took the bands and their slopes at 36 k-points in r²SCAN, on a mesh that is 3 times as fine near the Fermi level. Our own script then continued each level linearly across its cell of that mesh, found the chemical potential at 300 K, and averaged the number of open channels over the electrons' energies. The bulk's values are calculated likewise, along the same direction. The nominal diameter and cross-section are those of a cylinder that holds the conductor's atoms at the bulk's mean volume for an atom. The excess energy is at 0 K, over as much of the bulk crystal as its atoms make. 1 fΩ m² is 10⁻¹⁵ Ω m², and one quantum is 77.5 µS.", "structure_found_by": "Of the round cuts of about this diameter through the crystal, we took the one that breaks the fewest bonds for its girth and keeps near the formula, by a count of bonds and not by DFT. It keeps r²SCAN's bulk lattice along its axis, in the shortest repeat. PBEsol relaxed all its atoms, both as cut and from a shaken start with no symmetry. The shaken one ended no lower, to within 12 meV, so r²SCAN then relaxed the other. Longer repeats and other packings weren't searched, so it needn't be the lowest form, and a real wire might reconstruct or break up. r²SCAN's relaxation has 0.1 eV of smearing, and k-points that span 40 Å or more. With those it also tried a start with parallel moments and one with mixed signs. No moment of 0.1 μB stayed that lowers the cell by 3 meV, so the final runs start with no spin.", "tests": "Our sums gave free electrons' exact conductance within 1% in one, two and three dimensions, but they can miscount at a node or a small gap, usually upwards, unless the mesh there is very fine. Several metals' bulk conductances are within about 1% of those that a second code, our DFT code, gave by another method, and CoSi's and CuAl2's within 3%. A finer mesh moved most tested bulks' by at most about 1%. In six wires, of Cu, Ru, Mo, NiAl, CoSi and NbAs, a cutoff of 600 eV, 5 Å more vacuum or denser k-points in the self-consistent run moved r²SCAN's conductance by at most 1.3%, its excess energy by 0.2% and its work function by 0.09 eV (2%). Two other settings matter more. ", "lab_check": "The conductance hasn't been checked against measurements. The work functions missed our check, on 24 clean faces of ten elements, in films of 1.5 nm or more, against Derry, Kern and Worth's recommended values (as arXiv:1902.07811 quotes them). On average r²SCAN's were 0.28 eV (5.9%) off, PBEsol's 0.20 eV (4.2%) and RPBE's 0.41 eV (8.7%), mostly too low, where our mark was 5%. Their changes between faces were 38 to 43% off, against a mark of 35%, though about 89% had the right sign.", "results": {"r²SCAN": {"ballistic_conductance_along": {"[110]": {"in_quanta_of_2e2_over_h": 1.73, "per_area_of_the_cross_section_per_fOhm_m2": 0.15, "the_bulk's_per_fOhm_m2": 0.0981, "over_the_bulk's": 1.53, "quanta_with_the_chemical_potential_shifted_by_eV": {"-0.2": 0.723, "-0.1": 1.34, "+0.1": 1.42, "+0.2": 1.07}, "conductivity_over_the_bulk's_if_all_states_had_one_lifetime": 0.79}}, "density_of_states_at_the_chemical_potential_per_eV_and_atom_of_the_conductor": 0.332, "the_bulk's_density_of_states": 0.126, "work_function_eV": 4.68, "excess_energy_eV_per_atom": 0.58, "excess_energy_per_nominal_surface_J_m2": 1.93}, "PBEsol": {"lengths_scaled_by": 0.9973, "ballistic_conductance_along": {"[110]": {"in_quanta_of_2e2_over_h": 1.66, "per_area_of_the_cross_section_per_fOhm_m2": 0.145, "the_bulk's_per_fOhm_m2": 0.101, "over_the_bulk's": 1.44, "quanta_with_the_chemical_potential_shifted_by_eV": {"-0.2": 0.91, "-0.1": 1.29, "+0.1": 1.43, "+0.2": 1.15}, "conductivity_over_the_bulk's_if_all_states_had_one_lifetime": 0.696}}, "density_of_states_at_the_chemical_potential_per_eV_and_atom_of_the_conductor": 0.371, "the_bulk's_density_of_states": 0.132, "work_function_eV": 4.72, "excess_energy_eV_per_atom": 0.637, "excess_energy_per_nominal_surface_J_m2": 2.13}, "RPBE": {"lengths_scaled_by": 1.0112, "ballistic_conductance_along": {"[110]": {"in_quanta_of_2e2_over_h": 1.64, "per_area_of_the_cross_section_per_fOhm_m2": 0.139, "the_bulk's_per_fOhm_m2": 0.104, "over_the_bulk's": 1.34, "quanta_with_the_chemical_potential_shifted_by_eV": {"-0.2": 0.952, "-0.1": 1.22, "+0.1": 1.51, "+0.2": 1.22}, "conductivity_over_the_bulk's_if_all_states_had_one_lifetime": 0.655}}, "density_of_states_at_the_chemical_potential_per_eV_and_atom_of_the_conductor": 0.386, "the_bulk's_density_of_states": 0.147, "work_function_eV": 4.53, "excess_energy_eV_per_atom": 0.48, "excess_energy_per_nominal_surface_J_m2": 1.56}, "PBEsol+SOC": {"lengths_scaled_by": 0.9973, "ballistic_conductance_along": {"[110]": {"in_quanta_of_2e2_over_h": 1.68, "per_area_of_the_cross_section_per_fOhm_m2": 0.146, "the_bulk's_per_fOhm_m2": 0.099, "over_the_bulk's": 1.48, "quanta_with_the_chemical_potential_shifted_by_eV": {"-0.2": 1.07, "-0.1": 1.35, "+0.1": 1.45, "+0.2": 1.13}, "conductivity_over_the_bulk's_if_all_states_had_one_lifetime": 0.683}}, "density_of_states_at_the_chemical_potential_per_eV_and_atom_of_the_conductor": 0.376, "the_bulk's_density_of_states": 0.131}}, "agreement_on_the_conductance_per_area": {"[110]": {"range_across_methods_as_percent_of_their_mean": 7, "it_is": "above the bulk's in every method"}}, "inside_the_wire": {"about": "In r²SCAN. The shares of the conductance along [110] weigh each state by its projections on the atoms' spheres, which favour d orbitals.", "a_bond_joins_atoms_of_the_ideal_cut_within_A": 2.98, "percent_of_the_bulk's_bonds_lost": 24, "mean_change_in_a_bond's_length_percent": -1.5, "widest_distance_across_between_nuclei_A": 10.1, "percent_of_atoms_that_lost_a_bond": 70, "percent_of_the_conductance_on_those": 75}, "structure_in_r²SCAN": {"repeat_A": [[6.6266, 0.0, 0.0]], "currents'_directions": {"[110]": [1.0, 0.0, 0.0]}, "atoms_A": [["Si", 1.677, 4.859, 8.619], ["Rh", 4.988, 6.092, 10.174], ["Si", 5.573, 5.452, 7.797], ["Rh", 1.062, 5.434, 11.001], ["Rh", 0.599, 7.019, 8.653], ["Rh", 4.029, 3.818, 8.766], ["Si", 5.995, 3.785, 10.231], ["Si", 2.696, 7.085, 10.16], ["Si", 3.336, 4.408, 11.038], ["Rh", 3.309, 6.381, 7.875], ["Rh", 1.68, 2.902, 10.022], ["Si", 0.052, 7.617, 10.955], ["Si", 4.938, 8.096, 8.646], ["Rh", -0.001, 3.24, 7.871], ["Rh", 1.082, 5.54, 6.314], ["Si", 5.553, 5.414, 12.582], ["Rh", 3.342, 6.519, 12.465], ["Si", 3.336, 4.362, 6.174], ["Si", 2.221, 8.918, 7.707], ["Si", 2.275, 2.066, 7.738], ["Rh", 4.175, 8.752, 11.079], ["Rh", 4.254, 2.001, 10.945], ["Si", -0.11, 7.712, 6.275], ["Rh", 0.048, 3.193, 12.407], ["Si", 1.744, 4.787, 13.26], ["Si", 5.013, 1.519, 8.716], ["Rh", 5.004, 5.977, 5.538], ["Rh", 1.671, 9.285, 10.016], ["Si", 6.016, 3.832, 5.588], ["Si", 2.814, 6.981, 5.582], ["Rh", 0.634, 6.927, 13.293], ["Rh", 3.879, 3.828, 13.223], ["Rh", 4.21, 8.644, 6.463], ["Rh", 4.384, 2.193, 6.531], ["Si", 2.157, 8.701, 12.402], ["Si", 2.258, 2.304, 12.396], ["Rh", -0.055, 9.55, 7.741], ["Si", -0.096, 1.234, 11.004], ["Si", 5.105, 7.948, 13.182], ["Rh", 1.586, 2.791, 5.626], ["Rh", 4.079, 10.206, 8.818], ["Rh", 0.621, 0.652, 8.764], ["Si", 2.774, 0.564, 9.808], ["Si", 6.063, 10.265, 10.075], ["Rh", -0.018, 9.488, 12.253], ["Si", -0.045, 1.21, 6.458]]}, "run_times": ["r²SCAN relaxation of a bulk crystal, in VASP, 2 runs (8 atoms): 53 to 181 s each on 16 vCPUs (AMD EPYC).", "r²SCAN bands of a bulk crystal, in VASP (8 atoms): 1,156 s on 32 vCPUs (Intel Xeon).", "PBEsol relaxation of a bulk crystal, in VASP, 2 runs (8 atoms): 17 to 56 s each on 16 vCPUs (AMD EPYC, Intel Xeon).", "PBEsol bands of a bulk crystal, in VASP (8 atoms): 539 s on 32 vCPUs (AMD EPYC).", "RPBE relaxation of a bulk crystal, in VASP, 2 runs (8 atoms): 51 to 68 s each on 16 vCPUs (AMD EPYC, Intel Xeon).", "RPBE bands of a bulk crystal, in VASP (8 atoms): 1,160 s on 32 vCPUs (Intel Xeon).", "PBEsol bands with spin–orbit coupling of a bulk crystal, in VASP (8 atoms): 4,425 s on 32 vCPUs (Intel Xeon).", "PBEsol relaxation of a wire, in VASP, 2 runs (46 atoms): 1,533 to 1,860 s each on 32 vCPUs (AMD EPYC).", "r²SCAN relaxation of a wire, in VASP (46 atoms): 1,828 s on 32 vCPUs (AMD EPYC).", "r²SCAN single point of a wire, in VASP, 2 runs (46 atoms): 1,103 to 2,329 s each on 32 vCPUs (AMD EPYC).", "r²SCAN bands of a wire, in VASP (46 atoms): 5,312 s on 32 vCPUs (Intel Xeon).", "r²SCAN single point of a bulk crystal, in VASP (8 atoms): 615 s on 16 vCPUs (AMD EPYC).", "PBEsol bands of a wire, in VASP (46 atoms): 2,652 s on 32 vCPUs (AMD EPYC).", "PBEsol single point of a bulk crystal, in VASP (8 atoms): 255 s on 16 vCPUs (AMD EPYC).", "RPBE bands of a wire, in VASP (46 atoms): 3,055 s on 32 vCPUs (AMD EPYC).", "RPBE single point of a bulk crystal, in VASP (8 atoms): 436 s on 16 vCPUs (AMD EPYC).", "PBEsol bands with spin–orbit coupling of a wire, in VASP (46 atoms): 12,653 s on 32 vCPUs (Intel Xeon)."]}